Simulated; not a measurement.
{"formula": "TiO(SO4)", "space_group": "Pnma", "property": "elastic stiffness", "method": {"name": "r²SCAN, from the stresses under small strains with the atoms relaxed, at 0 K", "program": "dft", "known_error": "In our tests of r²SCAN on semiconductors and insulators without moments, the bulk modulus was typically 6% from the measured one (167 crystals), and the shear modulus 4%, mostly too high (57)."}, "notes": ["The remaining notes are on the crystal's structure and ground state.", "A real form can lie above another if it is made at high pressure or temperature. DFT can also misrank two forms, as r²SCAN puts rutile above anatase, and hcp Co above bcc.", "The gap in r²SCAN is typically 20 to 30% too narrow, by our tests."], "caution": "Some of these results are doubtful; see the notes after them.", "structure": {"cell": {"a": 11.115, "b": 5.254, "c": 6.585}, "sites": [["Ti", "4c", 0.0563, 0.25, 0.1564], ["S", "4c", 0.3449, 0.25, 0.9768], ["O", "4a", 0, 0, 0], ["O", "4c", 0.2146, 0.25, 0.0205], ["O", "4c", 0.4081, 0.25, 0.1741], ["O", "8d", 0.1257, 0.5189, 0.3641]], "relaxed_in": "r²SCAN", "starting_structure": "a measured one from the Crystallography Open Database"}, "values": {"bulk_modulus_GPa": null, "shear_modulus_GPa": null, "young_modulus_GPa": null, "poisson_ratio": null, "elastically_stable": null, "elastic_constants_GPa": null, "density_g_per_cm3": 2.76}, "measured": ["Measured on TiOSO4 (orthorhombic, Pmn21): density 2.96 g/cm³.", "Measured on TiOSO4 (phase not stated): density 2.96 g/cm³."], "ground_state": {"method": "r²SCAN", "program": "dft", "energy_above_hull_meV_per_atom": 6, "magnetic_order": "none"}, "notes_on_the_results": {"notes": ["A strain of about 1% moves atoms by up to 0.21 Å, too far for the stresses to be taken as linear in it, so there are no reliable elastic constants. The crystal is very soft along that motion, or unstable. Atoms of the site O3, counting that element's sites in the structure's order, move furthest, one of them roughly along [101], under the strain ε₂ = −1%, ε₅ = +1.5% (x along a and y in the plane of a and b).", "A linear fit to the stresses all the same gives, in GPa, C₁₁ = 216, C₁₂ = 58.4, C₁₃ = 74.0, C₂₂ = 165, C₂₃ = 52.9, C₃₃ = 150, C₄₄ = 54.9, C₅₅ = 12.9, C₆₆ = 14.4 (atoms relaxed under strains of about 1%, x along a and y in the plane of a and b). Hill's mean of those gives a bulk modulus of 98.7 GPa and a shear modulus of 32.2 GPa. These numbers may be far off, and don't count as results.", "The remaining notes are on the crystal's structure and ground state.", "Its volume ends 6% larger than in the measured structure from which it began, which is beyond the usual error.", "The crystal lies 6 meV per atom above another structure of this formula, one from the Materials Project in space group C2/c."]}, "run_times": {"this_property": ["r²SCAN relaxation in a fixed cell for the elastic constants, 6 runs (28 atoms, 48 k-points): from 19 s (5 steps) to 33 s (10 steps) on 16 vCPUs (AMD EPYC), summing to 2.6 min."]}}